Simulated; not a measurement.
{"formula": "Cu3Au3Ga2", "space_group": "R32", "property": "Bader charges", "method": {"name": "r²SCAN, with Bader's analysis of the density", "program": "our DFT code", "known_error": "In our tests on over 100 crystals, our DFT code's and VASP's mean charges of an element differed by 0.01 e in the median, and by about 0.3 e at most, in perchlorates, where our DFT code's match a calculation with all the electrons."}, "notes": ["A Bader charge is not an oxidation state: in a salt it's usually smaller, and in an alloy it also counts how the atoms share the space.", "Our own script averages the atoms' charges, and gives any maximum of the density on a bond between two like atoms of a non-metal or metalloid to those atoms.", "Electrons between the atoms, as in an electride, count as an atom's unless the density has a maximum there.", "The values leave out spin–orbit coupling."], "structure": {"cell": {"a": 6.9, "c": 8.722}, "sites": [["Cu", "9d", 0.2234, 0, 0], ["Au", "9e", 0.7471, 0, 0.5], ["Ga", "6c", 0, 0, 0.2517]], "relaxed_in": "r²SCAN", "starting_structure": "a calculated one from the Alexandria database"}, "values": {"mean_charges_e": {"Cu": 0.19, "Au": -0.57, "Ga": 0.56}, "mean_basin_volumes_Å3": {"Cu": 12.1, "Au": 19.3, "Ga": 12.9}}, "ground_state": {"method": "r²SCAN", "program": "our DFT code", "energy_above_hull_meV_per_atom": 85, "magnetic_order": "none"}, "run_times": {"this_property": ["Our DFT code, r²SCAN single point with Bader charges (8 atoms, 686 k-points): 35 s on 4 vCPUs (AMD EPYC)."]}}